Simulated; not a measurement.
{"formula": "K3NaOs2O9", "space_group": "P6_3/mmc", "property": "altermagnetism and spin splitting", "method": {"name": "r²SCAN", "program": "dft", "known_error": "Its classing of a given order agreed with a second analysis for all 137 antiferromagnets in our tests, so it is as sure as the calculated order and structure."}, "notes": ["These values belong to the calculated collinear order, which may well not be the real one, and another order would have others.", "The values leave out spin–orbit coupling.", "The remaining notes are on the crystal's structure and ground state.", "Without a U, r²SCAN can turn an insulating oxide or halide with moments into a metal.", "The magnetic orders were compared without spin–orbit coupling, which is strong on Os, and can change which is lowest.", "r²SCAN can give a metal moments that are too large, or that the real one lacks, and can choose the wrong order."], "caution": "The crystal's structure or ground state is in some doubt; see the notes after the results.", "values": {"is_altermagnet": false, "largest_spin_moment_within_a_sphere_μB": 0.35, "best_other_order_less_best_altermagnet_meV_per_magnetic_atom": -89}, "structure": {"cell": {"a": 5.971, "c": 14.316}, "sites": [["K", "2b", 0, 0, 0.25], ["K", "4f", "1/3", "2/3", 0.1061], ["Na", "2a", 0, 0, 0], ["Os", "4f", "1/3", "2/3", 0.6496], ["O", "6h", 0.531, 0.062, 0.25], ["O", "12k", 0.1814, 0.3628, 0.5912]], "relaxed_in": "r²SCAN", "starting_structure": "a measured one from the Crystallography Open Database"}, "ground_state": {"method": "r²SCAN", "program": "dft", "energy_above_hull_meV_per_atom": 0, "magnetic_order": "antiferromagnetic", "kind_of_order_is_decided_in_this_method": false}, "notes_on_the_results": {"notes": ["In the calculated order, spins are parallel out to 2.87 Å, and opposed in 1/3 of the Os–Os pairs at 5.50 Å and in 2/3 at 5.97 Å. The real crystal's pattern can be another.", "It isn't an altermagnet, since a translation takes one spin's atoms to the other's, which makes the two spins' bands the same at every k-point. Of the orders that were searched, the best altermagnet lies 89 meV per Os higher. That compares the best order of each sort on the structure and k-points of the search's rougher runs, and so leaves out what each gains by relaxing.", "The remaining notes are on the crystal's structure and ground state.", "The magnetic order is undecided, since the lowest states are too close to rank with confidence.", "In its magnetic order, a distortion strains the crystal by up to 0.5% and shifts atoms by up to 0.09 Å, which is averaged out in the structure that is given.", "Spin–orbit coupling takes the ground state's density of states at the Fermi level from 0.13 to 0.21 per eV per atom."]}}